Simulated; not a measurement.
{"formula": "ZnInAlF6", "space_group": "Imma", "property": "Seebeck coefficient against doping and temperature", "of": {"carriers": "electrons"}, "method": {"name": "Boltzmann equation at a constant relaxation time, on HSE06's bands with spin–orbit coupling, as our own script fitted them to its levels and r²SCAN's", "program": "The DFT code and BoltzTraP2 26.3.1", "known_error": "In our only tests with gaps over 1 eV in r²SCAN, on three oxides and TiCoSb, whose gaps reach 2.2 eV, it fell short of all 14 measured coefficients, typically by a third."}, "notes": ["BoltzTraP2 interpolated the bands from 129 k-points that symmetry leaves distinct, and misses further points near the edges by about 1 meV.", "Each mass is that of one parabolic band with as many electrons and the same conductivity or Seebeck coefficient.", "The values without an axis are for grains of all orientations side by side.", "While one sign of carrier conducts, the coefficient depends on how the relaxation time changes with energy, and not on its length. The second set of values has scattering in proportion to the density of states, which in doped crystals missed measurements by more, nearly always falling short, and sometimes had the wrong sign.", "The highest power factor is sought among the dopings of 10¹⁷ to 10²¹ per cm³ that give the coefficient the carriers' own sign, and leave the Fermi level within 0.5 eV of the gap.", "Doping only moves the Fermi level in the static crystal's bands, which is crude at 10²¹ per cm³. Phonon drag and polarons are left out, and whether the crystal can be so doped or so heated isn't calculated.", "The remaining notes are on the crystal's structure and ground state.", "The gap of a halide in r²SCAN is typically 25 to 35% too narrow, by our tests."], "structure": {"cell": {"a": 7.051, "b": 7.157, "c": 10.034}, "sites": [["Zn", "4a", 0, 0, 0], ["In", "4e", 0, 0.25, 0.6594], ["Al", "4c", 0.25, 0.25, 0.25], ["F", "4e", 0, 0.25, 0.2958], ["F", "4e", 0, 0.25, 0.9063], ["F", "16j", 0.2085, 0.0708, 0.1286]], "relaxed_in": "r²SCAN", "starting_structure": "a calculated one from the Alexandria database"}, "values": {"net_doping_per_cm3": [1e+18, 1e+19, 1e+20, 1e+21], "seebeck_coefficient_microvolt_per_K": {"300 K": [-602, -405, -216, -83], "600 K": [-703, -505, -310, -133], "900 K": [-746, -548, -350, -158]}, "seebeck_coefficient_with_scattering_by_density_of_states_microvolt_per_K": {"300 K": [-534, -338, -152, -32], "600 K": [-635, -437, -243, -86], "900 K": [-697, -499, -304, -129]}, "seebeck_coefficient_by_axis_microvolt_per_K": {"a": {"300 K": [-600, -403, -214, -87], "600 K": [-706, -508, -313, -140], "900 K": [-752, -554, -356, -165]}, "b": {"300 K": [-597, -400, -210, -62], "600 K": [-683, -485, -288, -105], "900 K": [-723, -525, -327, -133]}, "c": {"300 K": [-613, -415, -228, -96], "600 K": [-718, -520, -325, -144], "900 K": [-755, -557, -359, -162]}}, "conductivity_over_relaxation_time_1e18_per_ohm_m_s": {"300 K": [0.019, 0.18, 1.8, 14], "600 K": [0.014, 0.14, 1.4, 12], "900 K": [0.012, 0.12, 1.2, 10]}, "conductivity_over_relaxation_time_by_axis_1e18_per_ohm_m_s": {"a": {"300 K": [0.029, 0.29, 2.8, 21], "600 K": [0.023, 0.23, 2.2, 19], "900 K": [0.019, 0.19, 1.9, 17]}, "b": {"300 K": [0.015, 0.15, 1.4, 9.9], "600 K": [0.011, 0.11, 1.0, 7.8], "900 K": [0.0079, 0.079, 0.77, 6.2]}, "c": {"300 K": [0.011, 0.11, 1.1, 9.8], "600 K": [0.0099, 0.099, 0.98, 9.0], "900 K": [0.0086, 0.086, 0.85, 7.8]}}, "fermi_level_above_the_conduction_band_bottom_eV": {"300 K": [-0.12, -0.06, 0.01, 0.12], "600 K": [-0.3, -0.18, -0.06, 0.1], "900 K": [-0.5, -0.33, -0.14, 0.06]}, "conductivity_mass_in_electron_masses": {"300 K": [1.5, 1.5, 1.6, 2.1], "600 K": [1.9, 2.0, 2.0, 2.4], "900 K": [2.4, 2.4, 2.4, 2.8]}, "seebeck_mass_in_electron_masses": {"300 K": [2.3, 2.3, 2.4, 2.9], "600 K": [2.5, 2.5, 2.6, 2.6], "900 K": [2.4, 2.4, 2.4, 2.2]}, "highest_power_factor_over_relaxation_time_1e10_W_per_m_K2_s": {"300 K": 9.7, "600 K": 22, "900 K": 26}, "doping_at_that_power_factor_per_cm3": {"300 K": 4e+20, "600 K": 7e+20, "900 K": 7e+20}, "seebeck_coefficient_at_that_power_factor_microvolt_per_K": {"300 K": -126, "600 K": -163, "900 K": -183}, "gap_of_these_bands_eV": 4.98}, "ground_state": {"method": "r²SCAN", "program": "dft", "energy_above_hull_meV_per_atom": 15, "magnetic_order": "none"}, "notes_on_the_results": {"notes": ["The bands are r²SCAN's, corrected by a fit to HSE06's own levels at 36 k-points. Near the edges the fit misses a point that is left out of it by about 3 meV, on average.", "The bands have a gap of 4.98 eV, against a gap of 4.31 eV in r²SCAN with spin–orbit coupling.", "Within 0.3 eV of their bottom, the conduction bands have minima at a point near k = (0.74, 0, 0.01) (2 valleys). Here k is in the reciprocal axes of the conventional cell. Valleys with a barrier of under 15 meV between them count as one."]}, "run_times": {"this_property": ["r²SCAN+SOC single point with band energies, 6 runs (18 atoms, 48 k-points): from 6 s (bands at 6 k-points) to 54 s (bands at 63 k-points) on 16 vCPUs, summing to 2.8 min.", "Gaussian-process model of a hybrid's correction to the bands, 3 runs: 1 to 2 s each on 4 vCPUs (AMD EPYC), summing to 4 s.", "HSE06+SOC single point with band energies, 2 runs (18 atoms, 16 k-points, light settings): 2.7 min (bands at 12 k-points) and 3.2 min (bands at 18 k-points) on 16 vCPUs (Intel Xeon).", "BoltzTraP2, band interpolation and Boltzmann transport (18 atoms, 5 bands, 129 irreducible k-points): 4 s on 4 vCPUs (AMD EPYC).", "BoltzTraP2, band interpolation and search for valleys (18 atoms, 5 bands, 129 irreducible k-points): 2 s on 4 vCPUs (AMD EPYC).", "Together these used 2.3 vCPU-hours."]}}